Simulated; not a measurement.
{"formula": "MoFeP2", "space_group": "P6_3/mmc", "property": "Bader charges", "method": {"name": "r²SCAN, with Bader's analysis of the density", "program": "our DFT code", "known_error": "In our tests on over 100 crystals, our DFT code's and VASP's mean charges of an element differed by 0.01 e in the median, and by about 0.3 e at most, in perchlorates, where our DFT code's match a calculation with all the electrons."}, "notes": ["A Bader charge is not an oxidation state: in a salt it's usually smaller, and in an alloy it also counts how the atoms share the space.", "Our own script averages the atoms' charges, and gives any maximum of the density on a bond between two like atoms of a non-metal or metalloid to those atoms.", "Electrons between the atoms, as in an electride, count as an atom's unless the density has a maximum there.", "The remaining notes are on the crystal's structure and ground state.", "r²SCAN puts the magnetic metals Cr, Fe and Co too low in energy beside many of their compounds, so one that has been made can seem unstable, most of all where that element is among its competing phases.", "r²SCAN can give a metal moments that are too large, or that the real one lacks, and can choose the wrong order."], "structure": {"cell": {"a": 3.24, "c": 11.803}, "sites": [["Mo", "2b", 0, 0, 0.25], ["Fe", "2a", 0, 0, 0], ["P", "4f", "1/3", "2/3", 0.1164]], "relaxed_in": "r²SCAN", "starting_structure": "a calculated one from the Alexandria database"}, "values": {"mean_charges_e": {"Mo": 0.85, "Fe": 0.57, "P": -0.71}, "mean_basin_volumes_Å3": {"Mo": 13.4, "Fe": 9.7, "P": 15.3}}, "ground_state": {"method": "r²SCAN", "program": "our DFT code", "energy_above_hull_meV_per_atom": 43, "magnetic_order": "antiferromagnetic"}, "run_times": {"this_property": ["Our DFT code, r²SCAN single point with Bader charges (8 atoms, 1,125 k-points, spin-polarised): 25 s on 16 vCPUs (AMD EPYC)."]}}